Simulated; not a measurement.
{"formula": "KCuF5", "space_group": "Immm", "property": "altermagnetism and spin splitting", "method": {"name": "r²SCAN", "program": "dft", "known_error": "Its classing of a given order agreed with a second analysis for all 137 antiferromagnets in our tests, so it is as sure as the calculated order and structure."}, "notes": ["The remaining notes are on the crystal's structure and ground state.", "r²SCAN can choose the wrong magnetic order, or give one to a crystal that really has none."], "caution": "The crystal's structure or ground state is in some doubt; see the notes after the results.", "values": {"is_altermagnet": false, "largest_spin_moment_within_a_sphere_μB": 0.37}, "structure": {"cell": {"a": 3.899, "b": 5.87, "c": 8.517}, "sites": [["K", "2a", 0, 0, 0], ["Cu", "2c", 0.5, 0.5, 0], ["F", "2d", 0.5, 0, 0.5], ["F", "8l", 0, 0.2156, 0.3567]], "relaxed_in": "r²SCAN", "starting_structure": "a calculated one from the Alexandria database"}, "ground_state": {"method": "r²SCAN", "program": "dft", "energy_above_hull_meV_per_atom": 20, "magnetic_order": "antiferromagnetic"}, "notes_on_the_results": {"notes": ["In the calculated order, spins are opposed in all of the Cu–Cu pairs at 3.90 Å and in half at 5.53 Å. The real crystal's pattern can be another.", "It isn't an altermagnet, since a translation takes one spin's atoms to the other's, which makes the two spins' bands the same at every k-point. None of the orders that were searched is one.", "The remaining notes are on the crystal's structure and ground state.", "Without a U, the gap in r²SCAN of a compound with moments on an open d shell can be several times too narrow."]}}